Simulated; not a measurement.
{"formula": "YVO3", "space_group": "Imma", "property": "orbital make-up of the electronic states", "method": {"name": "r²SCAN+U (U = 1 eV on V), with Löwdin's projections of the states", "program": "our DFT code", "known_error": "In our tests on eleven compounds of Cr to Ni, VASP's U, which acts on other orbitals than our DFT code's, gave the d states 1 to 9 points more of the valence edge, in one made the lowest empty state another band's, and moved the d states' centre up by up to 0.4 eV and the anion's p down by up to 0.6 in the five where those were compared, while another choice of orbitals often changes a share by 10 to 60% of itself."}, "notes": ["Our DFT code projects the states on free atoms' orbitals, made orthogonal by Löwdin's method, and our own script averages over energy, so counts and shares are approximate.", "A shell's centre is the mean energy of the middle 80% of its filled states, over all its element's atoms, and its marks are the means around their 10% and 90% points. Its count includes its share of the bonds, so a formally empty shell has one too.", "What a shell has below the lowest energy that is counted, as in the 2s bands of N, O and F, is left out, so its count can be short.", "Energies are from the valence-band top, and states are counted down to −12 eV. A shell may have gaps between its marks, so its centre is a mean and needn't be a level. Weight in a distant band can pull a mark far out, and the centre too.", "The U lowers the filled states of the shell that it acts on and raises the empty ones, so these figures depend on its size.", "The shares of the highest filled and the lowest empty state are means over any states that are degenerate with them. Those within 0.3 eV can differ, since a flatter band nearby can outweigh that state.", "The rest of the states lies in shells that aren't named, such as most elements' outer s, or in no orbital, as between the atoms. Most metals' empty p shells aren't projected on, so their neighbours' counts and shares take in part of that weight.", "The d shell of Y is wide enough to take in part of the neighbours' states, so its weight in the filled states can be too high.", "The remaining notes are on the crystal's structure and ground state.", "In our tests on oxides, the gap in r²SCAN with a U missed measured ones by 0.5 eV on average, and was about as often too wide as too narrow.", "r²SCAN+U can choose the wrong magnetic order, or give one to a crystal that really has none."], "caution": "The crystal's structure or ground state is in some doubt; see the notes after the results.", "values": {"filled_shells": {"Y 4d": {"electrons_per_atom": 1.2, "centre_eV": -4.77, "lower_mark_eV": -6.3, "upper_mark_eV": -2.6}, "V 3d": {"electrons_per_atom": 3.1, "centre_eV": -2.47, "lower_mark_eV": -6.0, "upper_mark_eV": -0.1}, "O 2p": {"electrons_per_atom": 5.0, "centre_eV": -4.32, "lower_mark_eV": -6.1, "upper_mark_eV": -2.7}}, "shares_within_0.3_eV_of_the_valence_band_top_percent": {"V 3d": 77, "O 2p": 19, "Y 4d": 2, "the rest": 2}, "shares_within_0.3_eV_of_the_conduction_band_bottom_percent": {"V 3d": 82, "O 2p": 12, "Y 4d": 4, "the rest": 2}, "shares_of_the_highest_filled_state_percent": {"V 3d": 74, "O 2p": 23, "Y 4d": 1, "the rest": 2}, "shares_of_the_lowest_empty_state_percent": {"V 3d": 80, "O 2p": 11, "Y 4d": 6, "the rest": 3}}, "structure": {"cell": {"a": 5.343, "b": 7.89, "c": 5.389}, "sites": [["Y", "4e", 0, 0.25, 0.4794], ["V", "4a", 0, 0, 0], ["O", "4e", 0, 0.25, 0.8857], ["O", "8g", 0.25, 0.0664, 0.25]], "relaxed_in": "r²SCAN+U (U = 1 eV on V)", "starting_structure": "a calculated one from the Alexandria database"}, "ground_state": {"method": "r²SCAN+U", "program": "our DFT code", "energy_above_hull_meV_per_atom": 60, "magnetic_order": "antiferromagnetic"}, "notes_on_the_results": {"notes": ["The remaining notes are on the crystal's structure and ground state.", "The crystal lies 60 meV per atom above another structure of this formula, a measured one (COD 1531189) in space group Pnma.", "The electrons with a U may settle in several states, and this is the lowest that a search found in this cell."]}, "run_times": {"this_property": ["Our DFT code, r²SCAN+U single point with density of states (20 atoms, 100 k-points, 847-point k-mesh for the density of states, spin-polarised): 29 s on 16 vCPUs (AMD EPYC)."]}}